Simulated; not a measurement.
{"formula": "CaMg14MnO16", "space_group": "P4/mmm", "property": "band gap", "method": {"name": "HSE06, without phonons or spin–orbit coupling", "program": "dft"}, "notes": ["Excitations within a partly filled d shell can absorb light far below this gap.", "The remaining notes are on the crystal's structure and ground state.", "r²SCAN+U can choose the wrong magnetic order, or give one to a crystal that really has none."], "values": {"band_gap_eV": 4.09, "gap_type": null, "least_direct_gap_eV": null, "sizes_of_the_largest_moments_within_atomic_spheres_μB": {"Mn": 4.19}}, "structure": {"cell": {"a": 8.527, "c": 4.287}, "sites": [["Ca", "1a", 0, 0, 0], ["Mg", "2f", 0, 0.5, 0], ["Mg", "4j", 0.2523, 0.2523, 0], ["Mg", "4m", 0.2558, 0, 0.5], ["Mg", "4o", 0.2485, 0.5, 0.5], ["Mn", "1c", 0.5, 0.5, 0], ["O", "1b", 0, 0, 0.5], ["O", "1d", 0.5, 0.5, 0.5], ["O", "2e", 0, 0.5, 0.5], ["O", "4k", 0.2504, 0.2504, 0.5], ["O", "4l", 0.2629, 0, 0], ["O", "4n", 0.245, 0.5, 0]], "relaxed_in": "r²SCAN+U (U = 1.7 eV on Mn)", "starting_structure": "a calculated one from the Materials Project"}, "ground_state": {"method": "r²SCAN+U", "program": "dft", "energy_above_hull_meV_per_atom": 43, "band_gap_eV": 3.31, "magnetic_order": "antiferromagnetic"}, "notes_on_the_results": {"notes": ["Whether the gap is direct is left open, since the calculated cell, of 64 atoms, is nearly 32 copies of a smaller one, whose bands it folds together."], "on_the_method": {"known_error": "We have no test on such salts of divalent manganese, and in our tests on ten ionic halides without moments, to which it gave 4 to 6 eV, HSE06 was 1.1 to 2.6 eV narrower than the measured band gap."}}, "run_times": {"this_property": ["HSE06 single point with band energies (64 atoms, 8 k-points, bands at 3 k-points, spin-polarised): 31 s on 32 vCPUs (AMD EPYC)."]}}